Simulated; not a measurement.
{"formula": "MgPt9Ga2", "space_group": "P4/mmm", "property": "plasma frequency and Fermi velocity", "method": {"name": "r²SCAN", "program": "The DFT code and BoltzTraP2 26.3.1", "known_error": "In our tests on 28 metals, its plasma frequencies missed the measured ones by 13% in the median and were mostly too high, most of all in the magnets Fe and FeSn, at 1.7 and 2.6 times the measured."}, "notes": ["BoltzTraP2 interpolated the bands from 1800 irreducible k-points. The sums over the Fermi surface are at 300 K, without spin–orbit coupling. The plasma frequency is Drude's, unscreened. All electrons are taken to have one mean free path λ, which isn't calculated. Correlations that make electrons heavier are left out."], "structure": {"cell": {"a": 3.915, "c": 11.743}, "sites": [["Mg", "1a", 0, 0, 0], ["Pt", "1c", 0.5, 0.5, 0], ["Pt", "2e", 0, 0.5, 0.5], ["Pt", "2h", 0.5, 0.5, 0.3345], ["Pt", "4i", 0, 0.5, 0.1688], ["Ga", "2g", 0, 0, 0.334]], "relaxed_in": "r²SCAN", "starting_structure": "a calculated one, made by putting other elements into a structure from the Materials Project or the Crystallography Open Database and relaxing it with the learned potential PET-OMat"}, "values": {"plasma_frequency_eV": 4.54, "rms_fermi_velocity_1e5_m_per_s": 4.08, "resistivity_times_mean_free_path_1e-16_ohm_m2": 10.6, "lowest_plasma_frequency_eV": 4.08, "highest_plasma_frequency_eV": 4.75, "resistivity_times_mean_free_path_along_best_axis_1e-16_ohm_m2": 9.67, "resistivity_times_mean_free_path_along_worst_axis_1e-16_ohm_m2": 12.9}, "ground_state": {"method": "r²SCAN", "program": "dft", "energy_above_hull_meV_per_atom": 14, "magnetic_order": "none"}, "notes_on_the_results": {"notes": ["The plasma frequency is 4.75 eV in the ab plane and 4.08 along c, with a root mean square of 4.54. On their own k-mesh, these sums have 0.71 states per eV and atom at the Fermi level.", "The resistivity times λ is 9.67 × 10⁻¹⁶ Ω m² in the ab plane and 12.9 along c, with a harmonic mean of 10.6."]}, "run_times": {"this_property": ["r²SCAN single point with band energies (12 atoms, 256 k-points, bands at 56 k-points): 18 s on 4 vCPUs (AMD EPYC).", "r²SCAN single point with band energies, 9 runs (12 atoms, 256 k-points): from 14 s (bands at 126 k-points) to 28 s (bands at 900 k-points) on 16 vCPUs (AMD EPYC), summing to 3.4 min.", "BoltzTraP2, band interpolation and Boltzmann transport, 5 runs (12 atoms): from 5 s (9 bands, 56 irreducible k-points) to 29 s (10 bands, 1,800 irreducible k-points) on 4 vCPUs (AMD EPYC), summing to 54 s.", "Together these used 58 vCPU-minutes."]}}